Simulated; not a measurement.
{"formula": "SrLa4P5", "space_group": "Immm", "property": "plasma frequency and Fermi velocity", "method": {"name": "r²SCAN+rVV10", "program": "Our DFT code and BoltzTraP2 26.3.1", "known_error": "In our tests on 28 metals, its plasma frequencies missed the measured ones by 13% in the median and were mostly too high, most of all in the magnets Fe and FeSn, at 1.7 and 2.6 times the measured."}, "notes": ["BoltzTraP2 interpolated the bands from 850 irreducible k-points. The sums over the Fermi surface are at 300 K, without spin–orbit coupling. The plasma frequency is Drude's, unscreened. All electrons are taken to have one mean free path λ, which isn't calculated. Correlations that make electrons heavier are left out."], "values": {"plasma_frequency_eV": 2.25, "rms_fermi_velocity_1e5_m_per_s": 2.7, "resistivity_times_mean_free_path_1e-16_ohm_m2": 28.8, "lowest_plasma_frequency_eV": 1.75, "highest_plasma_frequency_eV": 2.58, "resistivity_times_mean_free_path_along_best_axis_1e-16_ohm_m2": 22.3, "resistivity_times_mean_free_path_along_worst_axis_1e-16_ohm_m2": 42.1}, "structure": {"cell": {"a": 4.292, "b": 6.06, "c": 21.496}, "sites": [["Sr", "2a", 0, 0, 0], ["La", "4i", 0, 0, 0.2002], ["La", "4i", 0, 0, 0.4014], ["P", "2d", 0.5, 0, 0.5], ["P", "4j", 0.5, 0, 0.1062], ["P", "4j", 0.5, 0, 0.3015]], "relaxed_in": "r²SCAN+rVV10", "starting_structure": "a calculated one from the Alexandria database"}, "ground_state": {"method": "r²SCAN+rVV10", "program": "our DFT code", "energy_above_hull_meV_per_atom": 77, "magnetic_order": "none"}, "repeats": [{"of": "a sum over the Fermi surface", "report": ["Fermi surface at 300 K, on the structure that our DFT code relaxed, by BoltzTraP2 on VASP's bands in r²SCAN+rVV10 without spin–orbit coupling.", "The plasma frequency is 2.58 eV along b, 2.34 along a and 1.75 along c, with a root mean square of 2.25. The root-mean-square velocity is 2.70 × 10⁵ m/s. On its own k-mesh and at 300 K, this sum has 0.74 states per eV and atom at the Fermi level.", "With one mean free path for all electrons, the resistivity times that path is 22.3 × 10⁻¹⁶ Ω m² along b, 28.2 along a and 42.1 along c, with a harmonic mean of 28.8.", "Each run chooses its own uniform k-mesh, which here has 5,400 points, so part of any difference from another run may be the mesh's."], "run_times": {"this_calculation": ["BoltzTraP2, band interpolation and Boltzmann transport, 4 runs (10 atoms, 6 bands): from 3 s (65 irreducible k-points) to 4 s (850 irreducible k-points) on 4 vCPUs (AMD EPYC), summing to 13 s."]}}], "notes_on_the_results": {"notes": ["The plasma frequency is 2.58 eV along b, 2.34 along a and 1.75 along c, with a root mean square of 2.25. On their own k-mesh, these sums have 0.74 states per eV and atom at the Fermi level.", "The resistivity times λ is 22.3 × 10⁻¹⁶ Ω m² along b, 28.2 along a and 42.1 along c, with a harmonic mean of 28.8."]}, "run_times": {"this_property": ["Our DFT code, r²SCAN+rVV10 single point with band energies, 7 runs (10 atoms, 160 k-points): from 11 s (bands at 128 k-points) to 34 s (bands at 850 k-points) on 16 vCPUs (AMD EPYC), summing to 2.1 min.", "BoltzTraP2, band interpolation and Boltzmann transport, 4 runs (10 atoms, 6 bands): from 2 s (65 irreducible k-points) to 5 s (850 irreducible k-points) on 4 vCPUs (AMD EPYC), summing to 12 s.", "Together these used 35 vCPU-minutes."]}}